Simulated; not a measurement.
{"formula": "CaYNi2In4", "space_group": "Amm2", "property": "electric field gradients and quadrupole couplings", "method": {"name": "r²SCAN", "program": "our DFT code", "known_error": "In our tests on 74 crystals, 83 quadrupole couplings of various elements lay typically 10% from the measured ones, and within 25% four times in five, though small ones can be far off."}, "notes": ["The gradients are for atoms at rest. Vzz is the tensor's principal value of largest size. A coupling is the size of eQVzz/h, for the isotope's tabulated quadrupole moment Q (Stone, IAEA, INDC(NDS)-0833, 2021). A site's number counts its element's sites in the structure's order.", "Spin–orbit coupling is left out, which can move the gradients at and beside In. In our tests it moved some heavy elements' by next to nothing, and Bi's in Bi₂Se₃ by over half."], "caution": "Some of these results are doubtful; see the notes after them.", "values": {"sites": {"Ca": {"Vzz_1e21_V_per_m2": -1.83, "asymmetry": 0.98, "isotope": "43Ca", "quadrupole_coupling_size_MHz": 1.81, "highest_NQR_line_MHz": 0.347}, "Y": {"Vzz_1e21_V_per_m2": 6.34, "asymmetry": 0.89}, "Ni1": {"Vzz_1e21_V_per_m2": -2.41, "asymmetry": 0.71, "isotope": "61Ni", "quadrupole_coupling_size_MHz": 9.43, "highest_NQR_line_MHz": 5.09}, "Ni2": {"Vzz_1e21_V_per_m2": -2.06, "asymmetry": 0.34, "isotope": "61Ni", "quadrupole_coupling_size_MHz": 8.05, "highest_NQR_line_MHz": 4.1}, "In1": {"Vzz_1e21_V_per_m2": 10.4, "asymmetry": 0.28, "Vzz_axis": "along c", "isotope": "115In", "quadrupole_coupling_size_MHz": 194, "highest_NQR_line_MHz": 32.2}, "In2": {"Vzz_1e21_V_per_m2": 8.12, "asymmetry": 0.12, "Vzz_axis": "along c", "isotope": "115In", "quadrupole_coupling_size_MHz": 152, "highest_NQR_line_MHz": 25.2}}}, "structure": {"cell": {"a": 7.442, "b": 4.296, "c": 10.465}, "sites": [["Ca", "2a", 0, 0, 0], ["Y", "2b", 0.5, 0, 0.1275], ["Ni", "2a", 0, 0, 0.2791], ["Ni", "2b", 0.5, 0, 0.8481], ["In", "4c", 0.1992, 0, 0.712], ["In", "4c", 0.3015, 0, 0.4161]], "relaxed_in": "r²SCAN", "starting_structure": "a calculated one from the Open Quantum Materials Database"}, "ground_state": {"method": "r²SCAN", "program": "our DFT code", "energy_above_hull_meV_per_atom": 22, "magnetic_order": "none"}, "notes_on_the_results": {"notes": ["By Löwdin's projections, In1's p orbital along the axis of Vzz holds 0.72 electrons, and the two across it 0.84 each on average; In2's p orbital along the axis of Vzz holds 0.74 electrons, and the two across it 0.83 each on average. These counts move charge from anions to cations, so they compare only between sites with like neighbours, and to about 0.03 electron. In our tests an imbalance of under 0.2 electron followed the gradient poorly.", "The gradient at Ni1 and Ni2 is less sure than the known error says. In our repeats of gradients over 0.3 × 10²¹ V/m² that passed our other checks, our DFT code's and VASP's sizes differed by over a quarter at 17 of 48 sites of Ni and 12 of 44 of Ir, against 4% of all others.", "At Ca, Y, Ni1 and Ni2, a coarser mesh of k-points may change the gradient by up to a quarter, or by 0.04 × 10²¹ V/m² where it is small.", "Where the asymmetry is near 1, Vzz's sign and axis say little."]}, "run_times": {"this_property": ["Our DFT code, r²SCAN single point with electric field gradients, 2 runs (8 atoms): 29 s (1,080 k-points) and 39 s (2,304 k-points) on 16 vCPUs (AMD EPYC).", "Our DFT code, r²SCAN single point (8 atoms, 540 k-points): 54 s on 4 vCPUs (AMD EPYC).", "Together these used 22 vCPU-minutes."]}}